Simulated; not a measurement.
{"formula": "CaAcPuO6", "space_group": "P-31c", "property": "orbital make-up of the electronic states", "method": {"name": "r²SCAN+U (U = 1 eV on Pu), with Löwdin's projections of the states", "program": "dft", "known_error": "We haven't tested it with a U on an f shell, and without a U another choice of orbitals often changes a share by 10 to 60% of itself, and typically moves a centre by 0.1 eV, or by 0.3 for an early metal's d and 0.7 for a metal's p."}, "notes": ["The DFT code projects the states on free atoms' orbitals, made orthogonal by Löwdin's method, and our own script averages over energy, so counts and shares are approximate.", "A shell's centre is the mean energy of the middle 80% of its filled states, over all its element's atoms, and its marks are the means around their 10% and 90% points. Its count includes its share of the bonds, so a formally empty shell has one too.", "What a shell has below the lowest energy that is counted, as in the 2s bands of N, O and F, is left out, so its count can be short.", "Energies are from the valence-band top, and states are counted down to −12 eV. A shell may have gaps between its marks, so its centre is a mean and needn't be a level. Weight in a distant band can pull a mark far out, and the centre too.", "The U lowers the filled states of the shell that it acts on and raises the empty ones, so these figures depend on its size.", "In reality the 5f states of Pu are much changed by spin–orbit coupling and by correlation, which are left out, so their figures are only a rough guide.", "The shares of the highest filled and the lowest empty state are means over any states that are degenerate with them. Those within 0.3 eV can differ, since a flatter band nearby can outweigh that state.", "The rest of the states lies in shells that aren't named, such as most elements' outer s, or in no orbital, as between the atoms. Most metals' empty p shells aren't projected on, so their neighbours' counts and shares take in part of that weight.", "The empty d shell of Ca is projected on for the shares, and not for the counts.", "The d shells of Ca, Ac and Pu are wide enough to take in part of the neighbours' states, so their weight in the filled states can be too high.", "The f shell of Ac is empty in the free atom, so its count is mixed in from other states, and its weight in the filled states depends much on the projection.", "The remaining notes are on the crystal's structure and ground state.", "With spin–orbit coupling a gap in r²SCAN+U is usually too narrow, so it needn't be nearer the real one than the gap without.", "r²SCAN+U can choose the wrong magnetic order, or give one to a crystal that really has none."], "caution": "The crystal's structure or ground state is in some doubt; see the notes after the results.", "structure": {"cell": {"a": 5.777, "c": 10.197}, "sites": [["Ca", "2c", "1/3", "2/3", 0.25], ["Ac", "2b", 0, 0, 0], ["Pu", "2d", "2/3", "1/3", 0.25], ["O", "12i", 0.0418, 0.3812, 0.6412]], "relaxed_in": "r²SCAN+U (U = 1 eV on Pu)", "starting_structure": "a calculated one from the Alexandria database"}, "values": {"filled_shells": {"Ac 6d": {"electrons_per_atom": 0.9, "centre_eV": -2.38, "lower_mark_eV": -3.5, "upper_mark_eV": -0.7}, "Ac 5f": {"electrons_per_atom": 0.4, "centre_eV": -1.72, "lower_mark_eV": -3.4, "upper_mark_eV": -0.5}, "Pu 6d": {"electrons_per_atom": 1.6, "centre_eV": -3.1, "lower_mark_eV": -3.5, "upper_mark_eV": -2.5}, "Pu 5f": {"electrons_per_atom": 4.7, "centre_eV": -1.82, "lower_mark_eV": -2.8, "upper_mark_eV": -0.7}, "O 2p": {"electrons_per_atom": 4.6, "centre_eV": -1.87, "lower_mark_eV": -3.3, "upper_mark_eV": -0.5}}, "shares_within_0.3_eV_of_the_valence_band_top_percent": {"O 2p": 85, "Pu 5f": 6, "Ac 6d": 1, "Ac 5f": 1, "Ca 3d": 1, "the rest": 7}, "shares_within_0.3_eV_of_the_conduction_band_bottom_percent": {"Pu 5f": 78, "O 2p": 18, "Ac 6d": 1, "Ca 3d": 1, "Ac 5f": 1, "the rest": 2}, "shares_of_the_highest_filled_state_percent": {"O 2p": 91, "Pu 5f": 3, "Ac 5f": 1, "the rest": 6}, "shares_of_the_lowest_empty_state_percent": {"Pu 5f": 78, "O 2p": 16, "Ac 6d": 2, "Ca 3d": 1, "the rest": 2}}, "ground_state": {"method": "r²SCAN+U", "program": "dft", "energy_above_hull_meV_per_atom": 34, "magnetic_order": "antiferromagnetic"}, "notes_on_the_results": {"notes": ["The remaining notes are on the crystal's structure and ground state.", "The ground state's moments on plutonium are the spins alone, without the orbital moments that spin–orbit coupling brings. The real moments on plutonium, and their order, may be quite different, or they may vanish.", "The electrons with a U may settle in several states, and this is the lowest that a search found in this cell."]}, "run_times": {"this_property": ["r²SCAN+U single point with density of states, 2 runs (18 atoms, 75 k-points, 726-point k-mesh for the density of states, spin-polarised): 72 to 78 s each on 16 vCPUs (AMD EPYC).", "Of these, the runs added for the analysis of the shells (methods run: r²SCAN+U) used 19 vCPU-minutes.", "Of these, the runs added for the analysis of the band edges (methods run: r²SCAN+U) used 21 vCPU-minutes.", "A calculation may also rest on runs that weren't added for it."]}}